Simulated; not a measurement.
{"step": "SiHCl3* → SiCl3* + H*", "covered_by": "tmm*, 2 in the cell, or 2.1 a nm²", "abbreviations": {"tmm": "trimethylenemethane, C4H6"}, "face": "CsCl-type RuSi(110)", "about": "Part of a network of reactions for the thermal atomic layer deposition of RuSi on itself. The slab was cut from the crystal at rev-vdW-DF2's lattice (a = 2.931 Å), and is 6.3 Å thick, with its lowest 50% of atoms held and Ru and Si outermost. In rev-vdW-DF2 it had the lowest surface energy of 8 endings of 5 low-index faces that aren't polar, each in its smallest cell, at chemical potentials midway between those of the film's equilibria with its two neighbouring solids. In rev-vdW-DF2's tests of this slab with Cl, CO and an adatom, a finer k-mesh than the energies' moved an energy of adsorption by up to 0.03 eV (1.5%), a wider cell (where the site was the same) by 0.02 eV (1.1%), and more held layers by 0.04 eV (2.2%), where the percentages are of those energies' mean size. The film is taken to be this form of the crystal, though it may grow in another, or be amorphous.", "method": "Plane-wave PAW DFT in our DFT code. rev-vdW-DF2 made the structures and vibrations, from starts that learned potentials proposed, and r²SCAN+rVV10, optB88-vdW and RPBE are single points on those structures. optB88-vdW is close kin to rev-vdW-DF2, so their agreement shows little. RPBE has no dispersion, so it binds large fragments too weakly, to the slab and to each other. A star marks what is adsorbed. Energies are electronic, with no zero-point energy unless they say so. PET-MAD ran with D3 dispersion. The slab is Ru32Si32, with its lowest 32 atoms held, in a cell of 0.97 nm² by 25 Å, with a dipole correction. Its k-mesh is 2×2 shifted for structures and 3×3 for energies, which are extrapolated from a Gaussian smearing of 0.2 eV. Each energy had a search for lower electronic states. rev-vdW-DF2's also tested for a magnet, and the other methods have spin only where it found one. In a bond or a structure the slab's atoms are marked (s) and the layer's (l), and z is from the slab's highest atom under the layer alone. Atoms count as bonded within 1.22 times the sum of their covalent radii plus 0.1 Å, and hollows of different stacking aren't told apart. Wavenumbers are with the slab held still, so by the reduced mass the stretch of a bond to one of its atoms is too low, by up to about half where that atom is much the lighter. The layer is held still too, so the stretch of a heavy atom's bond to one of its light atoms can be several times too low. The layer's copies are spectators, and whatever the equation names is added to them. Every structure has that same count, which stay whole on the slab but are arranged anew, and its energy is taken against the layer alone, as its own search arranged it, which needn't be the lowest way. What is added can squeeze the spectators into the rest of a small cell, which can cost more than on a wide face at this coverage. Only a metal atom that is added, bare or in a complex, may bond to spectators, and not if one of its ligands is their like. Any other bond to one counts as another species, and so as another step. Whether such a layer would form, or last at a process's temperature, isn't tested here. Each reactant and product is at its lowest found, in a cell of its own with the whole layer. But SiHCl3* was sought by landing the free molecule, so a lower form may lie behind a barrier. A path may pass through such a form, and the values still count from the given one.", "the_layer_alone_in_rev-vdW-DF2": {"copies_by_their_bonds": {"C to 1 Ru (×2); C to 1 Si": 2}}, "search": "The learned potential PET-MAD began 18 scans and 40 guesses with the bonds half made, tried tops in 144 further arrangements of the spectators, and refined the lowest. DFT tried 3 of its lowest paths, and a lower one may exist. Moves between sites, of the spectators too, are taken to be faster than the step.", "known_errors": ["Against 15 barriers of small molecules on Ru, Rh, Ir and NiAl, derived from measurements (three are those of functionals that match molecular beams, one of them RPBE), the mean absolute error was 0.41 eV (46% of the mean size) in rev-vdW-DF2, 0.50 (55%) in r²SCAN+rVV10, 0.35 (39%) in optB88-vdW and 0.16 (18%) in RPBE. On average rev-vdW-DF2 put the 7 from the gas 0.56 eV (77%) too low, the 5 splittings on the surface 0.29 eV (31%) too low and the 3 recombinations 0.28 eV (22%) too high. In rev-vdW-DF2, 29 differences between them of over 0.2 eV (0.87 on average) were 58% off, and 86% had the right sign. So rev-vdW-DF2 missed our pass mark (0.2 eV and 25%, with differences under 50% off and 85% right in sign). RPBE met it. Trends between faces are barely tested. No measured case had a halogen, a precursor or a large ligand, or was on Mo or a silicide.", "That check is of clean faces. Among spectators only two values were checked, water's binding among O on Ru and CO's barrier to burning among O on Rh (with 0.44 of a layer, against the measured 0.5), and the mean absolute error was 0.18 eV (20% of the mean size) in rev-vdW-DF2, 0.33 (37%) in r²SCAN+rVV10, 0.18 (21%) in optB88-vdW and 0.27 (30%) in RPBE. These are too few for a pass.", "A lower arrangement may exist. A fragment that is no step's reactant has seldom had such a start.", "Of 161 random states and tops on covered faces, a search twice as long from another seed found one lower by over 0.1 eV for 29 (18%), by 1.12 eV at most, and only a higher one for 25. It found one for 1 of the 2 that had none.", "In 14 random cases with no spin in the narrower cells, VASP's r²SCAN+rVV10 gave the saddles' heights over their two ends within 0.008 eV of this program's on average (1.0% of their mean size), and 0.04 eV at worst."], "outcome": "The top is a saddle that was converged on DFT's forces, with a negative curvature along its mode. DFT relaxations from its two sides gave the structures before and after it. Those could stop at 0.05 eV/Å, so either may be a shelf and no true minimum.", "top_above_the_reactants_eV": {"covered": {"rev-vdW-DF2": 0.1, "r²SCAN+rVV10": 0.05, "optB88-vdW": 0.16, "RPBE": 0.48, "range": "0.43 eV, 218% of their mean size (0.11 eV without RPBE)"}}, "top_above_the_free_molecule_eV": {"covered": {"rev-vdW-DF2": -0.37, "r²SCAN+rVV10": -0.44, "optB88-vdW": -0.45, "RPBE": 0.77, "range": "1.22 eV, 240% of their mean size (0.08 eV without RPBE)", "signs": "differ, but only by RPBE's"}}, "rates": {"about": "By transition-state theory, at kT/h over the highest in free energy of the top and the two sides, with no tunnelling, diffusion or count of equivalent paths. Where two fragments meet, a constant is per site, and is to be multiplied by both coverages. The adsorbate's atoms vibrate harmonically on a rigid slab, with imaginary modes and those under 50 cm⁻¹ raised to that, which understates the entropy of what is loosely bound. They leave out the layer's own vibrations and the entropy of its arrangements. The products apart have no energy here, so no rise to them is counted.", "°C": [200, 300, 400], "forward": {"rev-vdW-DF2_zero_point_change_to_the_top_eV": -0.03, "rev-vdW-DF2_prefactor_over_the_top_at_300_°C_per_s": "6.2e+11", "log10_rate_constant_per_s": {"rev-vdW-DF2": [11.0, 11.1, 11.3], "r²SCAN+rVV10": [11.5, 11.6, 11.6], "optB88-vdW": [10.4, 10.6, 10.8], "RPBE": [7.0, 7.9, 8.5], "range": [4.5, 3.7, 3.1], "range_without_RPBE": [1.1, 1.0, 0.8]}}, "from_the_gas": {"about": "Of an ideal gas that is trapped at every collision, and then either leaves or takes this step, on 15 sites a nm². It assumes a free way to where the path begins, which may be a ready hole in the layer, so the real chance may be orders of magnitude lower.", "collisions_per_site_and_s_at_10_Pa": [6900.0, 6300.0, 5800.0], "log10_chance_per_collision_if_the_way_in_is_free": {"rev-vdW-DF2": [-0.4, -0.9, -1.2], "r²SCAN+rVV10": [-0.1, -0.4, -0.7], "optB88-vdW": [-0.1, -0.4, -0.7], "RPBE": [-12.4, -10.8, -9.7], "range": [12.3, 10.4, 9.0], "range_without_RPBE": [0.3, 0.5, 0.5]}}}, "in_rev-vdW-DF2": {"apart": {"SiHCl3*": "no bond to the slab", "H*": "H to 1 Ru"}, "along_the_path": {"before": {"eV_against_the_top_on_the_structures_mesh": -0.13, "parting_Si2–H3_Å": 1.5, "bonded": "no bond to the slab"}, "top": {"eV_against_the_top_on_the_structures_mesh": 0.0, "parting_Si2–H3_Å": 1.57, "bonded": "H to 1 Ru"}, "after": {"eV_against_the_top_on_the_structures_mesh": -0.76, "parting_Si2–H3_Å": 2.42, "bonded": "Si to 1 Ru; H to 2 Ru"}}, "at_the_top": {"bonds_to_the_slab_Å": {"H3–Ru(s)": [1.8]}, "own_bonds_Å": {"Cl1–Si2": 2.07, "Si2–H3": 1.57, "Si2–Cl4": 2.05, "Si2–Cl5": 2.06}, "bader_charge_e": -0.1, "bader_charges_e": {"Cl1": -0.72, "Si2": 2.64, "H3": -0.56, "Cl4": -0.74, "Cl5": -0.73}, "work_function_eV": {"the_layer_alone": 4.26, "with_it": 4.36}, "wavenumbers_cm-1": "78i 21 47 61 81 94 168 180 202 379 409 531 560 977 1670", "to_the_nearest_spectators_Å": ["Cl1–H(l) 2.51", "Cl5–H(l) 2.55"], "structure_Å": "Cl1 0.00 0.00 4.06; Si2 1.06 -1.28 2.83; H3 0.93 -0.57 1.44; Cl4 0.30 -3.16 3.14; Cl5 2.98 -1.17 3.57; Ru(s) 1.11 -1.16 -0.26; H(l) -1.63 0.54 2.23; H(l) 3.57 -3.26 2.24"}}, "notes": ["The clean face's top is no saddle.", "In RPBE the reactant lies above the free molecule at this structure, so barriers and rates from that state mean little there."], "doubts": ["The barrier to getting through the layer from the gas has no estimate here, and may be what limits this step.", "Some of these results are doubtful; see the notes after them."], "notes_on_the_results": {"doubts": ["On PET-MAD 9 of 56 starts of SiHCl3* broke up, so it may split where it reaches the slab, as most of those starts put it in a ready hole in the layer. Its state is only the lowest that stayed whole."]}, "run_times": ["a search for a fragment's layers with the learned potential PET-MAD (124 atoms): 1,858 s on 16 vCPUs (AMD EPYC).", "anneals by molecular dynamics, and relaxations with a learned potential, and not DFT (84 atoms): 142 s on one shared H100.", "relaxations with a learned potential, and not DFT (84 atoms): 1 s on one shared H100.", "rev-vdW-DF2 relaxation of a slab in our DFT code, 5 runs (84 atoms): 88 to 119 s each on 16 vCPUs (AMD EPYC, Intel Xeon).", "rev-vdW-DF2 single point on a slab in our DFT code, with a search for lower electronic states, 3 runs (84 to 89 atoms): 30 to 270 s each on 16 vCPUs (AMD EPYC, Intel Xeon).", "a search for a fragment's poses with the learned potential PET-MAD (69 atoms): 406 s on 16 vCPUs (AMD EPYC).", "a search for a step's saddles with the learned potential PET-MAD, 2 runs (69 to 89 atoms): 1,324 to 2,009 s each on 16 vCPUs (AMD EPYC, Intel Xeon).", "a search for a fragment's poses among spectators with the learned potential PET-MAD (89 atoms): 494 s on 16 vCPUs (Intel Xeon).", "rev-vdW-DF2 search for a saddle and its ends in our DFT code, with the learned potential PET-MAD choosing the steps (89 atoms): 679 s on 16 vCPUs (Intel Xeon).", "r²SCAN+rVV10 single point on a slab in our DFT code, with a search for lower electronic states, 2 runs (84 to 89 atoms): 136 to 154 s each on 16 vCPUs (AMD EPYC).", "optB88-vdW single point on a slab in our DFT code, with a search for lower electronic states, 2 runs (84 to 89 atoms): 45 to 75 s each on 16 vCPUs (AMD EPYC, Intel Xeon).", "RPBE single point on a slab in our DFT code, with a search for lower electronic states, 2 runs (84 to 89 atoms): 41 to 59 s each on 16 vCPUs (AMD EPYC, Intel Xeon).", "rev-vdW-DF2 force constants of an adsorbate by finite differences in our DFT code (89 atoms): 478 s on 16 vCPUs (Intel Xeon)."]}